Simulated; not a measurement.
{"formula": "Ac(SO4)F", "space_group": "C2/m", "property": "effective masses", "method": {"name": "r²SCAN without spin–orbit coupling or phonons, as the bare bands' conductivity masses, averaged over each edge's carriers at 300 K", "program": "The DFT code and BoltzTraP2 26.3.1"}, "notes": ["A carrier's mass is the harmonic mean over directions.", "The distance to the next band is the least at one k-point, among the states within 0.1 eV of the edge.", "The remaining notes are on the crystal's structure and ground state.", "The gap in r²SCAN is typically 20 to 30% too narrow, by our tests."], "caution": "Some of these results are doubtful; see the notes after them.", "values": {"electron_mass_mₑ": 0.52, "electron_masses_by_direction_mₑ": {"along b": 0.45, "at 19° from [10−1]": 0.56, "along [101]": 0.58}, "electron_density_of_states_mass_mₑ": 0.52, "effective_density_of_conduction_states_at_300_K_per_cm3": 9.4e+18, "conduction_bottom_at": "Γ", "distance_to_the_next_conduction_band_eV": 0.79, "hole_mass_mₑ": 9.1, "hole_masses_by_direction_mₑ": {"at 7° from the normal to the ab plane": 4.1, "at 7° from a": 17, "along b": 36}, "hole_density_of_states_mass_mₑ": 9.5, "effective_density_of_valence_states_at_300_K_per_cm3": 7.4e+20, "valence_top_at": "Γ", "distance_to_the_next_valence_band_eV": 0.14}, "structure": {"cell": {"a": 9.571, "b": 7.509, "c": 6.842, "beta": 104.27}, "sites": [["Ac", "4i", 0.212, 0, 0.1465], ["S", "4i", 0.3547, 0, 0.7381], ["O", "4i", 0.2662, 0, 0.5309], ["O", "4i", 0.492, 0, 0.2559], ["O", "8j", 0.182, 0.3418, 0.1505], ["F", "4i", 0.0316, 0, 0.8248]], "relaxed_in": "r²SCAN", "starting_structure": "a calculated one from the Alexandria database"}, "ground_state": {"method": "r²SCAN", "program": "dft", "energy_above_hull_meV_per_atom": 42, "magnetic_order": "none"}, "notes_on_the_results": {"notes": ["The remaining notes are on the crystal's structure and ground state.", "Another structure of this formula, one built by analogy with a form of GdSO₄F, in space group Pnma, lies 20 meV per atom below the crystal."], "on_the_method": {"known_error": "We have no test on bands as narrow as its holes', whose masses depend strongly on the functional, and whose real carriers often hop as small polarons, while in our tests the electrons' masses of 12 semiconductors were 8% off HSE06's."}}, "run_times": {"this_property": ["r²SCAN single point with band energies, 5 runs (14 atoms, 45 k-points): from 13 s (bands at 72 k-points) to 44 s (bands at 320 k-points) on 16 vCPUs (Intel Xeon), summing to 2.4 min.", "BoltzTraP2, band interpolation and Boltzmann transport (14 atoms, 6 bands, 524 irreducible k-points): 6 s on 4 vCPUs (Intel Xeon).", "Together these used 38 vCPU-minutes."]}}